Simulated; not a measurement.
{"material": "5 layers of MoSe₂, stacked as AbA BcB CaC BcB CaC", "series": ["5 layers of MoSe₂: the stacking changes"], "method": "Plane-wave PAW DFT in VASP, with static nuclei and a dipole correction, for a free-standing stack. It's relaxed in r²SCAN+rVV10 at 380 eV and 12×12 k-points, and again in each of rev-vdW-DF2, optB86b-vdW and LDA, on that method's own lattice. The lattice is the lone layer's. HSE06-D3(BJ) gives single points on the r²SCAN+rVV10 structures, at 350 eV and 6×6 k-points. Levels are generalised Kohn–Sham ones, on the mesh and the lines of symmetry, or for HSE06 on its mesh and at the main method's edges and valleys. Spin–orbit coupling is left out unless it's named, and starts with spin were tried in r²SCAN+rVV10. Each layer's type of structure is assumed, and it may never have been made in that form. The stacking is chosen, and keeps its threefold symmetry. It needn't be the lowest. The FFT grids are set by hand, so that compared runs share them, and VASP warns wherever one is under its accurate size.", "definitions": "A stacking's letters are its planes' sites from the bottom, with capitals for the anions and a space between layers. Two layers are parallel if the sites run the same way from the first plane of each to its second. The binding energy is against the layers alone on the same lattice, per area of one interface, and a spacing is between the facing planes of atoms. The potential's step is the electrostatic potential in the vacuum above less that below, and so is positive where the dipole points up. An electron's vacuum level is that much higher below than above. The polarisation is the dipole per area, which is ε₀ times the step. The moved electrons are those that cross the middle of a gap as the layers are put together.", "known_errors": ["Against measurements, r²SCAN+rVV10's mean absolute error, as a share of their mean, is 16% for the steps of BN's and four dichalcogenides' parallel stacks of 2 to 6 layers (chiefly Wang et al., arXiv:2108.07659, and Cao et al., arXiv:2407.20303; 14 values, mostly too low; 18% in changes between like cases, with 13 of 16 the right way; mark met); 0.3% for hexagonal layers' lattice constants, against their bulk crystals' (11 values, mostly too high; 2.2% in changes between like cases, with 53 of 53 the right way; mark met); 1.6% for the distances between layers' middles, against their bulk crystals' (13 values, mostly too high; 3.4% in changes between like cases, with 67 of 67 the right way; mark met). The marks are our own, and were set beforehand.", "r²SCAN+rVV10's steps are 10% off measured ones in bilayers and 20% in thicker stacks, for BN and dichalcogenides. It puts MoS₂'s above those of WS₂, MoSe₂ and WSe₂, where the one study of all four puts it lowest.", "The LDA has no long-range dispersion. Its binding energies in an early sample of bilayers differ from r²SCAN+rVV10's by 34% (144 cases, mostly below, and 50% at worst).", "Band edges and gaps weren't checked against measurements. These methods' gaps, HSE06's included, are usually under a free layer's quasiparticle gap."], "layers": [{"layer": "MoSe₂", "structure": "trigonal prismatic (H)", "r²SCAN+rVV10": {"own_lattice_constant_A": 3.302, "strain_percent": 0.0, "size_of_its_own_step_V": 0.0}}], "each_layer_against_the_one_below": ["parallel", "parallel", "parallel", "parallel"], "lattice_constant_A": {"r²SCAN+rVV10": 3.302, "rev-vdW-DF2": 3.294, "optB86b-vdW": 3.291, "LDA": 3.244}, "binding_energy_meV_per_A2": {"r²SCAN+rVV10": 21.73, "LDA": 12.86}, "spacings_from_the_bottom_A": {"r²SCAN+rVV10": [3.251, 3.243, 3.245, 3.251], "rev-vdW-DF2": [3.154, 3.154, 3.156, 3.156], "optB86b-vdW": [3.167, 3.167, 3.169, 3.169], "LDA": [3.039, 3.046, 3.049, 3.042]}, "potential's_step_mV": {"r²SCAN+rVV10": -98.1, "rev-vdW-DF2": -109.4, "optB86b-vdW": -105.0, "LDA": -139.1, "HSE06-D3(BJ)": -94.8}, "methods_agree_on_its_sign": "yes", "polarisation_pC_per_m": {"r²SCAN+rVV10": -0.869, "rev-vdW-DF2": -0.969, "optB86b-vdW": -0.93, "LDA": -1.232, "HSE06-D3(BJ)": -0.839}, "rise_of_the_mean_potential_at_the_atoms_from_each_layer_to_the_next_mV": {"r²SCAN+rVV10": [-40.4, -47.5, 45.8, -54.1], "rev-vdW-DF2": [-43.4, -52.0, 49.8, -61.3], "rev-vdW-DF2 with spin–orbit coupling": [-43.6, -52.0, 49.7, -61.0], "optB86b-vdW": [-42.1, -49.8, 47.5, -58.0], "LDA": [-53.8, -64.9, 61.7, -78.3], "HSE06": [-38.6, -46.2, 44.8, -53.1]}, "electrons_moved_up_across_each_gap_1e12_per_cm2": {"r²SCAN+rVV10": [1.41, 1.52, -1.54, 1.59]}, "gap_eV": {"r²SCAN+rVV10": 1.091, "rev-vdW-DF2": 0.905, "rev-vdW-DF2 with spin–orbit coupling": 0.883, "optB86b-vdW": 0.931, "LDA": 0.814, "HSE06": 1.507}, "valence_and_conduction_edges_against_the_vacuum_above_eV": {"r²SCAN+rVV10": [-5.253, -4.162], "rev-vdW-DF2": [-5.253, -4.348], "rev-vdW-DF2 with spin–orbit coupling": [-5.236, -4.354], "optB86b-vdW": [-5.217, -4.286], "LDA": [-5.215, -4.401], "HSE06": [-5.45, -3.943]}, "their_places": {"r²SCAN+rVV10": ["Γ, with 3%, 21%, 42%, 27% and 6% on the layers from the bottom", "0.56 of the way from Γ to K, with 16%, 30%, 26%, 22% and 6% on the layers from the bottom"], "rev-vdW-DF2 with spin–orbit coupling": ["Γ, with 3%, 21%, 43%, 28% and 6% on the layers from the bottom", "0.56 of the way from Γ to K, with 18%, 30%, 25%, 22% and 6% on the layers from the bottom"], "HSE06": ["Γ, with 3%, 22%, 42%, 27% and 6% on the layers from the bottom", "0.56 of the way from Γ to K, with 15%, 29%, 27%, 22% and 6% on the layers from the bottom"]}, "r²SCAN+rVV10_structure": {"cell_A": [[2.8598, -1.6511, 0.0], [2.8598, 1.6511, 0.0], [0.0, 0.0, 44.0]], "fractional_positions": {"Se": "0.0000 0.0000 0.1636; 0.0000 0.0000 0.2391; 0.3333 0.3333 0.3130; 0.3333 0.3333 0.3885; 0.6667 0.6667 0.4622; 0.6667 0.6667 0.5377; 0.3333 0.3333 0.6115; 0.3333 0.3333 0.6870; 0.6667 0.6667 0.7609; 0.6667 0.6667 0.8364", "Mo": "0.3333 0.3333 0.2014; 0.6667 0.6667 0.3507; 0.0000 0.0000 0.5000; 0.6667 0.6667 0.6492; 0.0000 0.0000 0.7986"}}, "run_times": ["r²SCAN+rVV10 relaxation in VASP, 3 runs (3 atoms): 43 to 157 s each on 8 vCPUs (AMD EPYC).", "r²SCAN+rVV10 relaxation in VASP (15 atoms): 950 s on 16 vCPUs (AMD EPYC).", "r²SCAN+rVV10 single point and bands in VASP (15 atoms): 400 s on 32 vCPUs (AMD EPYC).", "rev-vdW-DF2 relaxation in VASP, 2 runs (3 atoms): 66 to 89 s each on 8 vCPUs (AMD EPYC).", "rev-vdW-DF2 relaxation in VASP (15 atoms): 371 s on 16 vCPUs (Intel Xeon).", "rev-vdW-DF2 single point and bands in VASP (15 atoms): 389 s on 16 vCPUs (AMD EPYC).", "rev-vdW-DF2 single point and bands with spin–orbit coupling in VASP (15 atoms): 1,079 s on 32 vCPUs (AMD EPYC).", "optB86b-vdW relaxation in VASP, 2 runs (3 atoms): 65 to 77 s each on 8 vCPUs (AMD EPYC).", "optB86b-vdW relaxation in VASP (15 atoms): 581 s on 16 vCPUs (AMD EPYC).", "optB86b-vdW single point and bands in VASP (15 atoms): 248 s on 16 vCPUs (AMD EPYC).", "LDA relaxation in VASP, 2 runs (3 atoms): 22 to 33 s each on 8 vCPUs (AMD EPYC, Intel Xeon).", "LDA relaxation in VASP (15 atoms): 352 s on 16 vCPUs (Intel Xeon).", "LDA single point and bands in VASP (15 atoms): 162 s on 16 vCPUs (AMD EPYC).", "r²SCAN+rVV10 single points with spin in VASP (15 atoms): 1,029 s on 16 vCPUs (AMD EPYC).", "r²SCAN+rVV10 single points of the layers, together and alone, in VASP (15 atoms): 648 s on 16 vCPUs (AMD EPYC).", "HSE06-D3(BJ) single point in VASP (15 atoms): 1,273 s on 32 vCPUs (Intel Xeon)."]}